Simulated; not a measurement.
{"fragment": "SiN(CH3)2", "formula": "SiC2H6N", "face": "Mo(111)", "about": "Part of a network of reactions for the thermal atomic layer deposition of Mo on itself. The slab was cut from the crystal at rev-vdW-DF2's lattice (a = 3.149 Å), and is 9.7 Å thick, with its lowest 50% of atoms held. In rev-vdW-DF2 its surface energy is 8% above that of the lowest face that was tried, (110). In rev-vdW-DF2's tests of this slab with Cl, CO and an adatom, a finer k-mesh than the energies' moved an energy of adsorption by up to 0.03 eV (1.5%), a wider cell (where the site was the same) by 0.010 eV (0.6%), and more held layers by 0.06 eV (3.7%), where the percentages are of those energies' mean size.", "method": "Plane-wave PAW DFT. rev-vdW-DF2 made the structures and vibrations, from starts that learned potentials proposed, and r²SCAN+rVV10, optB88-vdW and RPBE are single points on those structures. optB88-vdW is close kin to rev-vdW-DF2, so their agreement shows little, and RPBE has no dispersion, so it binds large fragments too weakly. A star marks what is adsorbed. Each fragment is alone in its cell on a clean face, where a film that grows is crowded and rough. Energies are electronic, with no zero-point energy unless they say so. The slab is Mo84, with its lowest 42 atoms held, in a cell of 1.20 nm² by 27.5 Å, with a dipole correction. Its k-mesh is 2×2 shifted for structures and 3×3 shifted for energies, which are extrapolated from a Gaussian smearing of 0.2 eV. Each energy had a search for lower electronic states. rev-vdW-DF2's also tested for a magnet, and the other methods have spin only where it found one. Free molecules and solids were relaxed in rev-vdW-DF2 too, in cells and meshes of their own, and each method has one cutoff for them and the slab. Atoms count as bonded within 1.22 times the sum of their covalent radii plus 0.1 Å, and hollows of different stacking aren't told apart. Wavenumbers are with the slab held still, so by the reduced mass the stretch of a bond to one of its atoms is too low, by up to about half where that atom is much the lighter.", "search": "The learned potential PET-MAD relaxed 112 starts, which were made by docking it at random sites. It then tried 64 changes to the lowest. Another learned potential relaxed 144 more starts. DFT relaxed 2 of the proposed structures.", "known_errors": ["Against 9 binding energies of H, O and small molecules on Ru, Rh and Ir, derived from measurements, the mean absolute error was 0.33 eV (29% of the mean size) in rev-vdW-DF2, 0.49 (43%) in r²SCAN+rVV10, 0.33 (29%) in optB88-vdW and 0.29 (25%) in RPBE. In rev-vdW-DF2, all of them were too strong. RPBE's error is mostly that of NH₃ and two alkanes, which it binds too weakly or not at all. In rev-vdW-DF2, 7 differences between them of over 0.2 eV (0.61 on average) were 25% off, and 100% had the right sign. So rev-vdW-DF2 missed our pass mark (0.2 eV and 25%, with differences under 50% off and 85% right in sign). Trends between faces are barely tested. No measured case had a halogen, a precursor or a large ligand, or was on Mo or a compound.", "A random 75 early fragments were searched again, about three times as hard and from another seed. In rev-vdW-DF2 that found a state over 0.1 eV lower (3% of a mean formation energy) in 6 of them, by at most 0.8 eV. The larger ones among them had had about 50 to 65 starts on PET-MAD, where later ones have 112."], "first_starts_that_became_something_else_on_PET-MAD": {"N(CH3)2* + Si*": 4}, "formation_energy_eV": {"reaction": "2 CH4(g) + NH3(g) + SiH4(g) → SiN(CH3)2* + 4.5 H2(g)", "rev-vdW-DF2": -0.98, "r²SCAN+rVV10": -0.97, "optB88-vdW": -0.85, "RPBE": 0.34, "range": "1.32 eV, 168% of their mean size (0.13 eV without RPBE)", "signs": "differ, but only by RPBE's"}, "in_rev-vdW-DF2": {"bonded": "N to 1 Mo; Si to 7 Mo", "bonds_to_the_slab_Å": {"N5–Mo(s)": [2.28], "Si10–Mo(s)": [2.54, 2.66, 2.67, 2.74, 2.98, 3.0, 3.02]}, "own_bonds_Å": {"C1–N5": 1.48, "N5–C6": 1.48, "N5–Si10": 1.88}, "bader_charge_e": -0.51, "bader_charges_e": {"C1": 0.29, "N5": -1.35, "C6": 0.29, "Si10": 0.21}, "work_function_eV": {"clean": 4.27, "with_it": 3.85}, "d_band_centre_of_the_bonded_atoms_when_clean_eV": -0.17, "largest_move_of_a_slab_atom_Å": 0.21, "wavenumbers_cm-1": "83 102 121 170 178 214 229 243 308 357 405 520 889 1014 1073 1104 1128 1201 1377 1401 1414 1427 1431 1444 2890 2892 2954 2958 2977 2981", "poses_and_their_eV_above_it_on_the_structures_mesh": [["N to 1 Mo; Si to 7 Mo", 0.0], ["N to 1 Mo; Si to 4 Mo", 1.18]], "structure_Å": "C1 0.00 0.00 2.89; H2 -0.07 0.93 2.31; H3 1.05 -0.14 3.20; H4 -0.63 0.09 3.80; N5 -0.45 -1.14 2.07; C6 -0.45 -2.37 2.89; H7 -0.86 -3.21 2.31; H8 -1.07 -2.22 3.80; H9 0.58 -2.61 3.21; Si10 -1.89 -0.86 0.89; Mo(s) 0.70 -1.35 0.11; Mo(s) -1.84 -0.87 -1.65; Mo(s) -4.37 -0.38 -0.68; Mo(s) -1.02 -3.26 -0.69; Mo(s) -0.18 1.05 -0.70; Mo(s) -2.68 1.53 0.03; Mo(s) -3.51 -2.79 0.03"}, "run_times": ["a search for a fragment's poses with the learned potential PET-MAD (94 atoms): 421 s on 16 vCPUs (Intel Xeon).", "relaxations with a learned potential, and not DFT (94 atoms): 25 s on one shared H100.", "rev-vdW-DF2 relaxation of a slab, 3 runs (84 to 94 atoms): 71 to 306 s each on 16 vCPUs (AMD EPYC, Intel Xeon).", "rev-vdW-DF2 single point on a slab, with a search for lower electronic states, 3 runs (84 to 94 atoms): 73 to 1,475 s each on 16 vCPUs (AMD EPYC, Intel Xeon).", "r²SCAN+rVV10 single point on a slab, with a search for lower electronic states, 2 runs (84 to 94 atoms): 220 to 288 s each on 16 vCPUs (AMD EPYC).", "optB88-vdW single point on a slab, with a search for lower electronic states, 2 runs (84 to 94 atoms): 70 to 274 s each on 16 vCPUs (AMD EPYC, Intel Xeon).", "RPBE single point on a slab, with a search for lower electronic states, 2 runs (84 to 94 atoms): 80 to 84 s each on 16 vCPUs (AMD EPYC).", "rev-vdW-DF2 force constants of an adsorbate by finite differences in the DFT code, 2 runs (94 atoms): 916 to 2,367 s each on 16 vCPUs (AMD EPYC, Intel Xeon)."]}